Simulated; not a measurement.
{"formula": "Ba5Nb2O10", "space_group": "Cmc2_1", "property": "infrared spectrum", "method": {"name": "r²SCAN, from the harmonic vibrations at Γ and the Born charges", "program": "dft", "known_error": "In our tests of r²SCAN on 200 measured infrared and Raman lines of 41 crystals, half of the frequencies were within 1.6% and nine in ten within 7%, soft ones worst, but no intensity was compared with a measurement."}, "notes": ["By symmetry, the optical modes are 20A2, seen in Raman spectra alone; and 30A1 + 19B1 + 30B2, seen in both Raman and infrared spectra.", "Only a few kinds of bond are examined in naming a mode's motion, so it may also stretch others.", "The lines are at their harmonic, transverse frequencies, and a negative one is imaginary. Stability away from Γ wasn't calculated. Intensities are areas, averaged over directions and for a mole of the formula as it's written. A relative one has the largest as 100, and is null where symmetry forbids the line. Brackets give the direction of the field that is absorbed. Only the main shares of the kinetic energy are given.", "The remaining notes are on the crystal's structure and ground state.", "In a wide-gap oxide of Ti, V, Nb, Ta, Mo or W, the gap in r²SCAN is typically 0 to 15% below the measured edge of absorption, by our tests."], "caution": "Some of these results are doubtful; see the notes after them.", "structure": {"cell": {"a": 6.045, "b": 10.602, "c": 18.196}, "sites": [["Ba", "4a", 0, -0.0048, 0], ["Ba", "4a", 0, 0.0039, 0.2698], ["Ba", "4a", 0, 0.3111, 0.6572], ["Ba", "4a", 0, 0.3244, 0.8837], ["Ba", "4a", 0, 0.3476, 0.1123], ["Nb", "4a", 0, 0.3408, 0.4664], ["Nb", "4a", 0, 0.3357, 0.3053], ["O", "4a", 0, 0.071, 0.6358], ["O", "4a", 0, 0.1931, 0.397], ["O", "4a", 0, 0.477, 0.2432], ["O", "4a", 0, 0.5127, 0.503], ["O", "8b", 0.2218, 0.4071, 0.3807], ["O", "8b", 0.2289, 0.2373, 0.2602], ["O", "8b", 0.2398, 0.2848, 0.5247]], "relaxed_in": "r²SCAN", "starting_structure": "a calculated one from the Materials Project"}, "values": {"infrared_active_lines": 79, "strongest_line_cm-1": null, "as_calculated_for_the_unstable_structure": {"strongest_line_cm-1": 282, "its_intensity_km_per_mol": 2226, "total_intensity_km_per_mol": 15660, "highest_polar_longitudinal_frequency_cm-1": 790, "lines": [{"frequency_cm-1": -77, "symmetry": "A2", "relative_intensity": null, "raman_active": true, "kinetic_energy": "O 61%, Ba 38%"}, {"frequency_cm-1": -72, "symmetry": "B1 (∥ a)", "relative_intensity": 15, "raman_active": true, "kinetic_energy": "O 59%, Ba 40%"}, {"frequency_cm-1": -16, "symmetry": "A2", "relative_intensity": null, "raman_active": true, "kinetic_energy": "O 83%, Ba 15%", "motion": "turns Nb₂O₉ groups"}, {"frequency_cm-1": -9, "symmetry": "B1 (∥ a)", "relative_intensity": 5, "raman_active": true, "kinetic_energy": "O 92%", "motion": "turns Nb₂O₉ groups"}, {"frequency_cm-1": 39, "symmetry": "A1 (∥ c)", "relative_intensity": 0, "raman_active": true, "kinetic_energy": "Ba 69%, Nb 16%"}, {"frequency_cm-1": 39, "symmetry": "A2", "relative_intensity": null, "raman_active": true, "kinetic_energy": "Ba 60%, O 24%, Nb 16%"}, {"frequency_cm-1": 45, "symmetry": "A1 (∥ c)", "relative_intensity": 0, "raman_active": true, "kinetic_energy": "Ba 77%"}, {"frequency_cm-1": 52, "symmetry": "A2", "relative_intensity": null, "raman_active": true, "kinetic_energy": "Ba 59%, O 24%, Nb 16%"}, {"frequency_cm-1": 53, "symmetry": "B2 (∥ b)", "relative_intensity": 2, "raman_active": true, "kinetic_energy": "Ba 88%"}, {"frequency_cm-1": 65, "symmetry": "B1 (∥ a)", "relative_intensity": 0, "raman_active": true, "kinetic_energy": "O 61%, Ba 35%"}, {"frequency_cm-1": 66, "symmetry": "B2 (∥ b)", "relative_intensity": 1, "raman_active": true, "kinetic_energy": "Ba 96%"}, {"frequency_cm-1": 70, "symmetry": "A1 (∥ c)", "relative_intensity": 0, "raman_active": true, "kinetic_energy": "Ba 72%"}, {"frequency_cm-1": 74, "symmetry": "B1 (∥ a)", "relative_intensity": 0, "raman_active": true, "kinetic_energy": "Ba 77%"}, {"frequency_cm-1": 75, "symmetry": "B2 (∥ b)", "relative_intensity": 0, "raman_active": true, "kinetic_energy": "Ba 73%, Nb 20%"}, {"frequency_cm-1": 79, "symmetry": "A1 (∥ c)", "relative_intensity": 1, "raman_active": true, "kinetic_energy": "Ba 66%, O 31%"}, {"frequency_cm-1": 80, "symmetry": "A2", "relative_intensity": null, "raman_active": true, "kinetic_energy": "Ba 57%, O 42%"}, {"frequency_cm-1": 85, "symmetry": "B1 (∥ a)", "relative_intensity": 8, "raman_active": true, "kinetic_energy": "Ba 57%, O 35%"}, {"frequency_cm-1": 88, "symmetry": "A1 (∥ c)", "relative_intensity": 0, "raman_active": true, "kinetic_energy": "Ba 87%"}, {"frequency_cm-1": 89, "symmetry": "A2", "relative_intensity": null, "raman_active": true, "kinetic_energy": "Ba 73%, O 20%"}, {"frequency_cm-1": 90, "symmetry": "B2 (∥ b)", "relative_intensity": 0, "raman_active": true, "kinetic_energy": "Ba 92%"}, {"frequency_cm-1": 92, "symmetry": "B2 (∥ b)", "relative_intensity": 1, "raman_active": true, "kinetic_energy": "Ba 88%"}, {"frequency_cm-1": 94, "symmetry": "A1 (∥ c)", "relative_intensity": 0, "raman_active": true, "kinetic_energy": "Ba 87%"}, {"frequency_cm-1": 99, "symmetry": "A1 (∥ c)", "relative_intensity": 0, "raman_active": true, "kinetic_energy": "Ba 93%"}, {"frequency_cm-1": 105, "symmetry": "B1 (∥ a)", "relative_intensity": 5, "raman_active": true, "kinetic_energy": "Ba 90%"}, {"frequency_cm-1": 107, "symmetry": "B2 (∥ b)", "relative_intensity": 0, "raman_active": true, "kinetic_energy": "Ba 93%"}, {"frequency_cm-1": 108, "symmetry": "A2", "relative_intensity": null, "raman_active": true, "kinetic_energy": "Ba 78%, O 20%"}, {"frequency_cm-1": 112, "symmetry": "A2", "relative_intensity": null, "raman_active": true, "kinetic_energy": "O 52%, Ba 34%"}, {"frequency_cm-1": 113, "symmetry": "A1 (∥ c)", "relative_intensity": 0, "raman_active": true, "kinetic_energy": "Ba 94%"}, {"frequency_cm-1": 113, "symmetry": "B2 (∥ b)", "relative_intensity": 0, "raman_active": true, "kinetic_energy": "Ba 65%, O 24%"}, {"frequency_cm-1": 115, "symmetry": "B2 (∥ b)", "relative_intensity": 20, "raman_active": true, "kinetic_energy": "Ba 61%, O 24%, Nb 15%"}, {"frequency_cm-1": 115, "symmetry": "B1 (∥ a)", "relative_intensity": 20, "raman_active": true, "kinetic_energy": "O 49%, Ba 36%, Nb 15%"}, {"frequency_cm-1": 119, "symmetry": "B2 (∥ b)", "relative_intensity": 9, "raman_active": true, "kinetic_energy": "Ba 76%, O 19%"}, {"frequency_cm-1": 120, "symmetry": "A1 (∥ c)", "relative_intensity": 0, "raman_active": true, "kinetic_energy": "Ba 80%"}, {"frequency_cm-1": 123, "symmetry": "B2 (∥ b)", "relative_intensity": 6, "raman_active": true, "kinetic_energy": "Ba 58%, O 27%, Nb 15%"}, {"frequency_cm-1": 125, "symmetry": "A1 (∥ c)", "relative_intensity": 0, "raman_active": true, "kinetic_energy": "Ba 61%, O 22%, Nb 17%"}, {"frequency_cm-1": 125, "symmetry": "A1 (∥ c)", "relative_intensity": 0, "raman_active": true, "kinetic_energy": "Ba 64%, O 22%"}, {"frequency_cm-1": 127, "symmetry": "B1 (∥ a)", "relative_intensity": 0, "raman_active": true, "kinetic_energy": "O 63%, Ba 35%", "motion": "bends Nb₂O₉ groups"}, {"frequency_cm-1": 127, "symmetry": "A2", "relative_intensity": null, "raman_active": true, "kinetic_energy": "O 83%, Ba 15%", "motion": "bends Nb₂O₉ groups"}, {"frequency_cm-1": 130, "symmetry": "B2 (∥ b)", "relative_intensity": 0, "raman_active": true, "kinetic_energy": "Ba 90%"}, {"frequency_cm-1": 136, "symmetry": "B1 (∥ a)", "relative_intensity": 0, "raman_active": true, "kinetic_energy": "O 61%, Ba 28%"}, {"frequency_cm-1": 139, "symmetry": "A2", "relative_intensity": null, "raman_active": true, "kinetic_energy": "Ba 47%, O 45%"}, {"frequency_cm-1": 147, "symmetry": "B2 (∥ b)", "relative_intensity": 2, "raman_active": true, "kinetic_energy": "Nb 67%, O 22%", "motion": "shifts Nb₂O₉ groups"}, {"frequency_cm-1": 164, "symmetry": "A1 (∥ c)", "relative_intensity": 46, "raman_active": true, "kinetic_energy": "Ba 53%, O 31%, Nb 16%"}, {"frequency_cm-1": 165, "symmetry": "A2", "relative_intensity": null, "raman_active": true, "kinetic_energy": "O 57%, Nb 35%", "motion": "bends Nb₂O₉ groups"}, {"frequency_cm-1": 167, "symmetry": "B1 (∥ a)", "relative_intensity": 0, "raman_active": true, "kinetic_energy": "O 70%, Nb 22%", "motion": "bends Nb₂O₉ groups"}, {"frequency_cm-1": 173, "symmetry": "A2", "relative_intensity": null, "raman_active": true, "kinetic_energy": "O 87%", "motion": "bends Nb₂O₉ groups"}, {"frequency_cm-1": 178, "symmetry": "B1 (∥ a)", "relative_intensity": 1, "raman_active": true, "kinetic_energy": "O 91%", "motion": "bends Nb₂O₉ groups"}, {"frequency_cm-1": 185, "symmetry": "B2 (∥ b)", "relative_intensity": 0, "raman_active": true, "kinetic_energy": "O 79%", "motion": "bends Nb₂O₉ groups"}, {"frequency_cm-1": 189, "symmetry": "A1 (∥ c)", "relative_intensity": 0, "raman_active": true, "kinetic_energy": "O 81%", "motion": "bends Nb₂O₉ groups"}, {"frequency_cm-1": 192, "symmetry": "A2", "relative_intensity": null, "raman_active": true, "kinetic_energy": "O 75%, Nb 23%", "motion": "bends Nb₂O₉ groups"}, {"frequency_cm-1": 193, "symmetry": "B1 (∥ a)", "relative_intensity": 1, "raman_active": true, "kinetic_energy": "O 60%, Nb 29%", "motion": "bends Nb₂O₉ groups"}, {"frequency_cm-1": 198, "symmetry": "A1 (∥ c)", "relative_intensity": 0, "raman_active": true, "kinetic_energy": "O 51%, Nb 41%", "motion": "bends Nb₂O₉ groups"}, {"frequency_cm-1": 201, "symmetry": "B2 (∥ b)", "relative_intensity": 0, "raman_active": true, "kinetic_energy": "O 49%, Nb 42%", "motion": "bends Nb₂O₉ groups"}, {"frequency_cm-1": 239, "symmetry": "B2 (∥ b)", "relative_intensity": 18, "raman_active": true, "kinetic_energy": "O 96%"}, {"frequency_cm-1": 240, "symmetry": "A1 (∥ c)", "relative_intensity": 0, "raman_active": true, "kinetic_energy": "O 96%"}, {"frequency_cm-1": 282, "symmetry": "A1 (∥ c)", "relative_intensity": 100, "raman_active": true, "kinetic_energy": "O 65%, Nb 31%"}, {"frequency_cm-1": 284, "symmetry": "B1 (∥ a)", "relative_intensity": 0, "raman_active": true, "kinetic_energy": "O 97%", "motion": "bends Nb₂O₉ groups"}, {"frequency_cm-1": 289, "symmetry": "A2", "relative_intensity": null, "raman_active": true, "kinetic_energy": "O 98%", "motion": "bends Nb₂O₉ groups"}, {"frequency_cm-1": 293, "symmetry": "B2 (∥ b)", "relative_intensity": 0, "raman_active": true, "kinetic_energy": "O 48%, Nb 46%", "motion": "bends Nb₂O₉ groups"}, {"frequency_cm-1": 295, "symmetry": "A1 (∥ c)", "relative_intensity": 12, "raman_active": true, "kinetic_energy": "Nb 59%, O 39%", "motion": "bends Nb₂O₉ groups"}, {"frequency_cm-1": 295, "symmetry": "A2", "relative_intensity": null, "raman_active": true, "kinetic_energy": "O 90%", "motion": "bends Nb₂O₉ groups"}, {"frequency_cm-1": 298, "symmetry": "B1 (∥ a)", "relative_intensity": 1, "raman_active": true, "kinetic_energy": "O 91%", "motion": "bends Nb₂O₉ groups"}, {"frequency_cm-1": 312, "symmetry": "B2 (∥ b)", "relative_intensity": 2, "raman_active": true, "kinetic_energy": "O 93%", "motion": "bends Nb₂O₉ groups"}, {"frequency_cm-1": 318, "symmetry": "A1 (∥ c)", "relative_intensity": 7, "raman_active": true, "kinetic_energy": "O 87%", "motion": "bends Nb₂O₉ groups"}, {"frequency_cm-1": 322, "symmetry": "A1 (∥ c)", "relative_intensity": 4, "raman_active": true, "kinetic_energy": "O 94%", "motion": "bends Nb₂O₉ groups"}, {"frequency_cm-1": 326, "symmetry": "B2 (∥ b)", "relative_intensity": 1, "raman_active": true, "kinetic_energy": "O 92%", "motion": "bends Nb₂O₉ groups"}, {"frequency_cm-1": 339, "symmetry": "A1 (∥ c)", "relative_intensity": 0, "raman_active": true, "kinetic_energy": "O 89%"}, {"frequency_cm-1": 342, "symmetry": "B1 (∥ a)", "relative_intensity": 31, "raman_active": true, "kinetic_energy": "O 66%, Nb 32%", "motion": "bends Nb₂O₉ groups"}, {"frequency_cm-1": 342, "symmetry": "A2", "relative_intensity": null, "raman_active": true, "kinetic_energy": "O 66%, Nb 32%", "motion": "bends Nb₂O₉ groups"}, {"frequency_cm-1": 346, "symmetry": "B2 (∥ b)", "relative_intensity": 24, "raman_active": true, "kinetic_energy": "O 75%, Nb 24%", "motion": "bends Nb₂O₉ groups"}, {"frequency_cm-1": 354, "symmetry": "A1 (∥ c)", "relative_intensity": 4, "raman_active": true, "kinetic_energy": "O 81%, Nb 18%"}, {"frequency_cm-1": 362, "symmetry": "B2 (∥ b)", "relative_intensity": 1, "raman_active": true, "kinetic_energy": "O 70%, Nb 27%"}, {"frequency_cm-1": 379, "symmetry": "B2 (∥ b)", "relative_intensity": 2, "raman_active": true, "kinetic_energy": "O 91%", "motion": "bends Nb₂O₉ groups"}, {"frequency_cm-1": 387, "symmetry": "A1 (∥ c)", "relative_intensity": 0, "raman_active": true, "kinetic_energy": "O 84%", "motion": "bends Nb₂O₉ groups"}, {"frequency_cm-1": 410, "symmetry": "B1 (∥ a)", "relative_intensity": 1, "raman_active": true, "kinetic_energy": "O 99%"}, {"frequency_cm-1": 410, "symmetry": "A2", "relative_intensity": null, "raman_active": true, "kinetic_energy": "O 99%"}, {"frequency_cm-1": 413, "symmetry": "B2 (∥ b)", "relative_intensity": 0, "raman_active": true, "kinetic_energy": "O 96%"}, {"frequency_cm-1": 419, "symmetry": "A1 (∥ c)", "relative_intensity": 0, "raman_active": true, "kinetic_energy": "O 96%", "motion": "bends Nb₂O₉ groups"}, {"frequency_cm-1": 420, "symmetry": "B2 (∥ b)", "relative_intensity": 2, "raman_active": true, "kinetic_energy": "O 93%", "motion": "bends Nb₂O₉ groups"}, {"frequency_cm-1": 449, "symmetry": "A1 (∥ c)", "relative_intensity": 0, "raman_active": true, "kinetic_energy": "O 97%", "motion": "stretches Nb–O"}, {"frequency_cm-1": 450, "symmetry": "B2 (∥ b)", "relative_intensity": 10, "raman_active": true, "kinetic_energy": "O 97%", "motion": "stretches Nb–O"}, {"frequency_cm-1": 451, "symmetry": "B1 (∥ a)", "relative_intensity": 14, "raman_active": true, "kinetic_energy": "O 97%", "motion": "stretches Nb–O"}, {"frequency_cm-1": 451, "symmetry": "A2", "relative_intensity": null, "raman_active": true, "kinetic_energy": "O 97%", "motion": "stretches Nb–O"}, {"frequency_cm-1": 530, "symmetry": "A1 (∥ c)", "relative_intensity": 52, "raman_active": true, "kinetic_energy": "O 86%", "motion": "stretches Nb–O"}, {"frequency_cm-1": 561, "symmetry": "B2 (∥ b)", "relative_intensity": 39, "raman_active": true, "kinetic_energy": "O 91%", "motion": "stretches Nb–O"}, {"frequency_cm-1": 564, "symmetry": "A1 (∥ c)", "relative_intensity": 4, "raman_active": true, "kinetic_energy": "O 92%", "motion": "stretches Nb–O"}, {"frequency_cm-1": 579, "symmetry": "B2 (∥ b)", "relative_intensity": 33, "raman_active": true, "kinetic_energy": "O 90%", "motion": "stretches Nb–O"}, {"frequency_cm-1": 581, "symmetry": "B1 (∥ a)", "relative_intensity": 39, "raman_active": true, "kinetic_energy": "O 91%", "motion": "stretches Nb–O antisymmetrically"}, {"frequency_cm-1": 582, "symmetry": "A2", "relative_intensity": null, "raman_active": true, "kinetic_energy": "O 90%", "motion": "stretches Nb–O antisymmetrically"}, {"frequency_cm-1": 588, "symmetry": "A1 (∥ c)", "relative_intensity": 7, "raman_active": true, "kinetic_energy": "O 90%", "motion": "stretches Nb–O"}, {"frequency_cm-1": 614, "symmetry": "A2", "relative_intensity": null, "raman_active": true, "kinetic_energy": "O 86%", "motion": "stretches Nb–O antisymmetrically"}, {"frequency_cm-1": 615, "symmetry": "B1 (∥ a)", "relative_intensity": 69, "raman_active": true, "kinetic_energy": "O 85%", "motion": "stretches Nb–O antisymmetrically"}, {"frequency_cm-1": 619, "symmetry": "B2 (∥ b)", "relative_intensity": 11, "raman_active": true, "kinetic_energy": "O 85%", "motion": "stretches Nb–O"}, {"frequency_cm-1": 633, "symmetry": "A1 (∥ c)", "relative_intensity": 2, "raman_active": true, "kinetic_energy": "O 85%", "motion": "stretches Nb–O antisymmetrically"}, {"frequency_cm-1": 639, "symmetry": "B2 (∥ b)", "relative_intensity": 31, "raman_active": true, "kinetic_energy": "O 86%", "motion": "stretches Nb–O"}, {"frequency_cm-1": 745, "symmetry": "A1 (∥ c)", "relative_intensity": 27, "raman_active": true, "kinetic_energy": "O 99%", "motion": "stretches Nb–O symmetrically"}, {"frequency_cm-1": 774, "symmetry": "B2 (∥ b)", "relative_intensity": 0, "raman_active": true, "kinetic_energy": "O 95%", "motion": "stretches Nb–O symmetrically"}, {"frequency_cm-1": 788, "symmetry": "A1 (∥ c)", "relative_intensity": 0, "raman_active": true, "kinetic_energy": "O 94%", "motion": "stretches Nb–O symmetrically"}, {"frequency_cm-1": 790, "symmetry": "B2 (∥ b)", "relative_intensity": 0, "raman_active": true, "kinetic_energy": "O 94%", "motion": "stretches Nb–O symmetrically"}]}}, "ground_state": {"method": "r²SCAN", "program": "dft", "energy_above_hull_meV_per_atom": 17, "magnetic_order": "none"}, "notes_on_the_results": {"notes": ["No line or strength counts as a value, since the structure is unstable.", "The Born charges, as means over directions and each element's atoms, are 2.83 for Ba, 5.33 for Nb and −2.48 for O. A line's dipole needn't follow from the mean Born charges, since their principal values run from 2.11 to 3.80 for Ba and from −4.25 to −1.48 for O.", "An imaginary frequency means that in r²SCAN the crystal would distort along that vibration. Moving the atoms along the vibration at 77i cm⁻¹ would lower the space group to P2_1."]}, "run_times": {"this_property": ["r²SCAN DFPT Γ-point phonons, permittivity and Born charges with their ground state (34 atoms, 24 k-points, further k-points of its own for the field's response): 42 min on 4 vCPUs (AMD EPYC 7R13)."]}}